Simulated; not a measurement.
{"formula": "SrTl2", "space_group": "P6_3/mmc", "property": "electric field gradients and quadrupole couplings", "method": {"name": "r²SCAN", "program": "dft", "known_error": "In our tests on 74 crystals, 83 quadrupole couplings of various elements lay typically 10% from the measured ones, and within 25% four times in five, though small ones can be far off."}, "notes": ["The gradients are for atoms at rest. Vzz is the tensor's principal value of largest size. A coupling is the size of eQVzz/h, for the isotope's tabulated quadrupole moment Q (Stone, IAEA, INDC(NDS)-0833, 2021).", "Spin–orbit coupling is left out, which can move the gradients at and beside Tl. In our tests it moved some heavy elements' by next to nothing, and Bi's in Bi₂Se₃ by over half.", "We haven't compared a gradient at Tl with measurement, so the known error doesn't cover it."], "caution": "Some of these results are doubtful; see the notes after them.", "structure": {"cell": {"a": 5.121, "c": 8.319}, "sites": [["Sr", "2b", 0, 0, 0.25], ["Tl", "4f", "1/3", "2/3", 0.0493]], "relaxed_in": "r²SCAN", "starting_structure": "a measured one from the Crystallography Open Database"}, "values": {"sites": {"Sr": {"Vzz_1e21_V_per_m2": 0.47, "asymmetry": 0.0, "Vzz_axis": "along c", "isotope": "87Sr", "quadrupole_coupling_size_MHz": 3.44, "highest_NQR_line_MHz": 0.573}, "Tl": {"Vzz_1e21_V_per_m2": 9.39, "asymmetry": 0.0}}}, "ground_state": {"method": "r²SCAN", "program": "dft", "energy_above_hull_meV_per_atom": 0, "magnetic_order": "none"}, "notes_on_the_results": {"notes": ["At Tl, a coarser mesh of k-points may change the gradient by up to a quarter, or by 0.04 × 10²¹ V/m² where it is small.", "The remaining notes are on the crystal's structure and ground state.", "Learned potentials relaxed some other structures of this formula and put them higher, and DFT didn't calculate them, so one may still be lower."]}, "run_times": {"this_property": ["r²SCAN single point with electric field gradients (6 atoms, 2,560 k-points): 8 s on 16 vCPUs (AMD EPYC).", "r²SCAN single point with electric field gradients (6 atoms, 1,176 k-points): 13 s on 4 vCPUs (AMD EPYC).", "Together these used 3.0 vCPU-minutes."]}}